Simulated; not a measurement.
{"formula": "Pa2S5", "space_group": "C2/c", "property": "relaxed structure and formation energy", "method": {"name": "r²SCAN", "program": "dft", "known_error": "On compounds of Pa to Cm in our tests, with or without rVV10, it missed over 50 measured formation enthalpies by 0.07 to 0.08 eV per atom and 147 volumes by 2.2% on average. Its competing phases and elements may have used any of our builds. Put on one zero, their energies agreed within 0.13 meV per atom in nine of ten, but about one magnetic run in fifty ended in another state."}, "notes": ["A learned potential took the relaxation's first steps, and DFT finished it. No distortion of lower symmetry was looked for, except any that an order of spins or orbitals brings, so the crystal may be unstable against one.", "The values with spin–orbit coupling rest on a further run, with no atom moved. All the others leave it out. With Pa to Cm we haven't tested the coupling's effect on the formation energy against measurement, and it can differ much between functionals and between programs.", "The hull is built from a list of measured and predicted phases of these elements, in the same method. Most of those were relaxed by a learned potential and then loosely by DFT, which in a few left the potential's cell as it was.", "In our tests the cohesive energies of Th to Cm missed by up to 1 eV per atom.", "A label such as S1 counts that element's sites, in the structure's order.", "The formation energy is relative to tetragonal Pa and orthorhombic S₈.", "Few compounds of Pa have been made, so a missing competing phase is likelier than usual.", "Protactinium has no stable isotope, so this crystal is radioactive.", "With spin–orbit coupling a gap in r²SCAN is usually too narrow, so it needn't be nearer the real one than the gap without."], "caution": "Some of these results are doubtful; see the notes after them.", "structure": {"cell": {"a": 14.452, "b": 6.212, "c": 6.915, "beta": 96.65}, "sites": [["Pa", "8f", 0.1135, 0.2225, 0.0907], ["S", "4e", 0, 0.9226, 0.25], ["S", "8f", 0.0873, 0.384, 0.4281], ["S", "8f", 0.2194, 0.0823, 0.8219]], "relaxed_in": "r²SCAN", "before_relaxation": {"source": "a calculated one from the Alexandria database", "space_group": "C2/c", "cell": {"a": 14.43, "b": 6.185, "c": 6.934, "beta": 96.58}, "sites": [["Pa", "8f", 0.1131, 0.22, 0.0905], ["S", "4e", 0, 0.9185, 0.25], ["S", "8f", 0.087, 0.3835, 0.4276], ["S", "8f", 0.2205, 0.08, 0.8222]]}}, "values": {"formation_energy_eV_per_atom": -1.766, "energy_above_hull_meV_per_atom": 0, "cohesive_energy_eV_per_atom": 5.7, "band_gap_eV": 0.51, "gap_is_direct": true, "least_direct_gap_eV": 0.51, "density_g_per_cm3": 6.7, "volume_Å3_per_atom": 22.02, "magnetic_order": "none", "formation_energy_with_spin_orbit_eV_per_atom": -1.781, "band_gap_with_spin_orbit_eV": 0.39, "least_direct_gap_with_spin_orbit_eV": 0.39, "dimensions_of_bonding": 3, "is_polar": false, "nearest_neighbours_Å": {"Pa–S": 2.61}, "neighbours": {"Pa": "8 S at 2.61 to 3.06 Å [1 more S at 3.94 Å]", "S1": "4 Pa (2 at 2.79 and 2 at 2.86 Å)", "S2": "3 Pa (1 at 2.61, 1 at 2.70 and 1 at 3.06 Å, the nearest two 134° apart)", "S3": "3 Pa (1 at 2.69, 1 at 2.71 and 1 at 2.81 Å)"}, "lowest_mixture_of_other_formulas": [{"formula": "PaS3", "space_group": "P2_1/m", "share_of_atoms": 0.571, "formation_energy_eV_per_atom": -1.556, "structure_is_by_analogy": true}, {"formula": "PaS2", "space_group": "P-62m", "share_of_atoms": 0.429, "formation_energy_eV_per_atom": -1.915, "structure_is_by_analogy": true}], "energy_above_that_mixture_meV_per_atom": -56}, "notes_on_the_results": {"notes": ["With a gap as narrow as this crystal's, r²SCAN can put the wrong valley lowest, as it does in Ge.", "Through its 8 S, Pa shares a face with 1 Pa, edges with 5 Pa, and corners with 5 Pa.", "Learned potentials relaxed some other structures of this formula and put them higher, and DFT didn't calculate them. The nearest is in space group P4_2/nmc, and is estimated to lie about 150 meV per atom higher.", "The relaxed crystal is itself among the listed phases, one from Alexandria.", "No moments survive from a start with parallel spins.", "The band gap is direct, at Γ. The conduction bands are as low at a point near k = (0, 0.46, 0), to within 0.01 eV. Here k is in the reciprocal axes of the conventional cell.", "Spin–orbit coupling changes the gap by at most a third, and on average narrows the direct gaps by under a third of the least one, so the bands are taken not to be inverted by it.", "At its size, the gap in r²SCAN is typically 20 to 40% too narrow, by our tests, and can be under half the real one."]}, "run_times": {"relaxation_and_ground_state": ["The learned potential PET-MAD, first guess at the structure, which DFT may not use (14 atoms): 16 s on 4 vCPUs (AMD EPYC).", "r²SCAN single point, 4 runs (14 atoms): from 13 s (48 k-points) to 25 s (144 k-points) on 4 vCPUs, summing to 77 s.", "r²SCAN relaxation (14 atoms, 75 k-points, 6 steps): 26 s on 4 vCPUs (Intel Xeon 6975P-C).", "r²SCAN single point with band energies, 2 runs (14 atoms, 90 k-points): 14 s (bands at 14 k-points) and 18 s (bands at 112 k-points) on 4 vCPUs (AMD EPYC 9R45).", "r²SCAN+SOC single point with band energies (14 atoms, 48 k-points, bands at 12 k-points): 47 s on 4 vCPUs (Intel Xeon 6975P-C).", "r²SCAN+SOC single point with band energies (14 atoms, 48 k-points, with a search for the band edges over many further k-points): 3 s on one H100 GPU.", "Together these used 13 vCPU-minutes and 3 s of an H100."]}}